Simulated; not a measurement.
{"formula": "Y5As3", "space_group": "P6_3/mcm", "property": "orbital make-up of the electronic states", "method": {"name": "r²SCAN, with Löwdin's projections of the states", "program": "our DFT code", "known_error": "In our tests on 61 crystals, our DFT code and VASP agreed within 0.05 eV on a centre and 1 point on a share nine times in ten, but another choice of orbitals often changes a share by 10 to 60% of itself, and typically moves a centre by 0.1 eV, or by 0.3 for an early metal's d and 0.7 for a metal's p."}, "notes": ["Our DFT code projects the states on free atoms' orbitals, made orthogonal by Löwdin's method, and our own script averages over energy, so counts and shares are approximate.", "A shell's centre is the mean energy of the middle 80% of its filled states, over all its element's atoms, and its marks are the means around their 10% and 90% points. Its count includes its share of the bonds, so a formally empty shell has one too.", "Energies are from the Fermi level, and states are counted down to −17 eV. A shell may have gaps between its marks, so its centre is a mean and needn't be a level. Weight in a distant band can pull a mark far out, and the centre too.", "Densities of states are of both spins, and are converged to about 5%, except beside narrow peaks and in dips. Those at the Fermi level are averaged over about 0.1 eV, so beside a steep edge they take in its tail.", "The rest of the states lies in shells that aren't named, such as most elements' outer s, or in no orbital, as between the atoms. Most metals' empty p shells aren't projected on, so their neighbours' counts and shares take in part of that weight.", "The d shell of Y is wide enough to take in part of the neighbours' states, so its weight in the filled states and at the Fermi level can be too high."], "caution": "The crystal's structure or ground state is in some doubt; see the notes after the results.", "values": {"filled_shells": {"Y 4d": {"electrons_per_atom": 2.2, "centre_eV": -2.15, "lower_mark_eV": null, "upper_mark_eV": -0.2}, "As 4s": {"electrons_per_atom": 1.5, "centre_eV": -11.42, "lower_mark_eV": -11.8, "upper_mark_eV": -10.5}, "As 4p": {"electrons_per_atom": 3.8, "centre_eV": -3.47, "lower_mark_eV": -4.8, "upper_mark_eV": -2.4}}, "states_at_the_fermi_level_per_eV_per_atom": 0.67, "mean_states_per_eV_per_atom_in_ranges_from_the_fermi_level": {"−1.5 to 0 eV": 0.5, "−0.3 to 0 eV": 0.71, "0 to 0.3 eV": 0.54, "0 to 1.5 eV": 0.73}, "shares_at_the_fermi_level_percent": {"Y 4d": 90, "As 4p": 4, "the rest": 6}, "states_at_the_fermi_level_per_eV_per_atom_of_its_element": {"Y 4d": 0.96, "As 4s": 0.005, "As 4p": 0.076}}, "structure": {"cell": {"a": 8.51, "c": 6.111}, "sites": [["Y", "4d", "1/3", "2/3", 0], ["Y", "6g", 0.2512, 0, 0.25], ["As", "6g", 0.6152, 0, 0.25]], "relaxed_in": "r²SCAN", "starting_structure": "a calculated one from the Open Quantum Materials Database"}, "ground_state": {"method": "r²SCAN", "program": "our DFT code", "energy_above_hull_meV_per_atom": 105, "magnetic_order": "antiferromagnetic", "kind_of_order_is_decided_in_this_method": false}, "notes_on_the_results": {"notes": ["Part of Y 4d lies far down, among the s bands, which pull its lower mark down to −7.2 eV, so that isn't given as a value.", "Within 1.5 eV of the Fermi level the density of states, per eV and atom and averaged over about 0.1 eV, is highest (1.14) at +1.10 eV. Within 1.5 eV of the Fermi level it is lowest (0.012) at the lower end of that range.", "The remaining notes are on the crystal's structure and ground state.", "Another structure of this formula, one built by analogy with a form of Y₅Sb₃, in space group Pnma, lies 6 meV per atom below the crystal.", "The magnetic order is undecided, since the lowest states are too close to rank with confidence. DFT often gives a metal weak moments that the real one lacks, so this one's may not be real."]}, "run_times": {"this_property": ["Our DFT code, r²SCAN single point with density of states (16 atoms, 150 k-points, 891-point k-mesh for the density of states, spin-polarised): 72 s on 16 vCPUs (AMD EPYC)."]}}